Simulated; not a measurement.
{"title": "Next cycle's ligand exchange, on β-Si₃N₄(0001) with 6.0 NH₂ and 6.0 NH per nm²: first AlMe₃ monomer binds at N–H and loses Me as CH₄; then NH₃ replaces the grafted group's Me with NH₂, releasing CH₄ (twice); and in this step Si₂Cl₆ binds at the grafted group's N–H and loses Cl as HCl", "sort": "next cycle's ligand exchange", "process": "Steps of this sort occur in a precursor's half-cycle of atomic layer deposition. These molecules and this surface are one of many combinations that were calculated for comparison, and need not be a working process.", "equation": "Al–N–H* + Si₂Cl₆ → Al–N–Si(SiCl₃)Cl₂* + HCl", "notation": "A star marks what is bound to the surface. The atoms before a grafted atom count the surface's hydrogens that its ligands have taken, and it may be bonded to more. Me is methyl and SiCl₃ is trichlorosilyl.", "surface": "β-Si₃N₄(0001) with 6.0 NH₂ and 6.0 NH per nm², carrying the product of N–H* + AlMe₃ → N–AlMe₂* + CH₄, and then of N–AlMe₂* + NH₃ → N–AlMe(NH₂)* + CH₄, and then of N–AlMe(NH₂)* + NH₃ → N–Al(NH₂)₂* + CH₄. Its Al atom is bonded to one N and two NH₂ of the face's own", "molecules": ["AlMe₃, trimethylaluminium (TMA)", "NH₃, ammonia", "Si₂Cl₆, hexachlorodisilane (HCDS)", "HCl, hydrogen chloride"], "series": [{"series": "on β-Si₃N₄(0001) with 6.0 NH₂ and 6.0 NH per nm²: first AlMe₃ monomer binds at N–H and loses Me as CH₄; then NH₃ replaces the grafted group's Me with NH₂, releasing CH₄ (twice); and in this step a precursor of Si binds at the grafted group's N–H and loses Cl as HCl", "what_changes": "the rest of the precursor", "here": "Si₂Cl₆"}, {"series": "on β-Si₃N₄(0001) with 6.0 NH₂ and 6.0 NH per nm², at a grafted M–NH₂: Si₂Cl₆ binds at N–H and loses Cl as HCl", "what_changes": "the hydroxide or amide that is grafted beneath", "here": "Al(NH₂)₂"}], "method": {"slab": "The slab was cut from the bulk crystal, with five atomic planes. Its lowest layers are held at the bulk's places, and their cut bonds are capped with H. Its top was annealed with the learned potential PET-MAD-S 1.6, and r²SCAN+rVV10 then chose among several forms. The cell has r²SCAN+rVV10's own lattice constants. The crystal's own narrow channels run straight through the slab, to its held back. For this record DFT relaxed all but the 60 held atoms of the slab's 165 (AlSi₄₅N₇₁H₄₈), in a periodic cell of 13.16 by 13.16 Å at 120° (1.50 nm²) that is 27.5 Å high. Any DFT that went into making the slab beforehand, as for its lattice constants, was done in our DFT code, another plane-wave PAW code.", "dft": "Plane-wave PAW DFT in VASP 6.6.1, with a cutoff of 500 eV, the Γ point alone, Gaussian smearing of 0.01 eV and a dipole correction. Each gas is one molecule in a box, at the same cutoff. The PAW datasets are VASP's Al, Cl_h, H_GW, N_GW_new and Si, whose projectors are applied in real space on slabs. Structures were converged on r²SCAN+rVV10's own forces, to 0.03 eV/Å unless a doubt says otherwise, by our optimiser, in which a learned potential only chooses the next point. Each energy is then a single point from a fresh start, with its total moment held at a whole number. Where a closed shell on a slab had orbitals that polarise easily, or a narrow gap, a start with opposed moments was tried too, and a triplet if that won, if the gap was narrow or, in r²SCAN+rVV10, if one atom had filled and empty levels close together. A molecule with a small gap was tried at other total moments. Other methods began from r²SCAN+rVV10's moments, and on a slab kept an open shell's total. The lowest state is given, and that search can miss a lower one. The values in HSE06-D3(BJ), rev-vdW-DF2 and RPBE are such single points on r²SCAN+rVV10's structures, and not those methods' own minima or saddles. RPBE has no dispersion term, so can put a state that dispersion binds, as it does a large adsorbed molecule, far too high. The values on a finer k-mesh are single points on the same structures. Short launches in RPBE start each run, seed its spins, and print the charges of r²SCAN+rVV10's orbitals, which they then hold still. Their energies and forces, of which VASP can warn, aren't used.", "search": "Paths were searched with the potential PET-MAD (PET-MAD-S 1.6, learned from r²SCAN without spin), with D3(BJ) added. From 14 choices of reacting atoms it relaxed 281 poses with the bonds half made, tried to climb from 39 of them to saddles, and drove the bonds from 20 other starts, and found 20 paths, repeats included. The choices were of these sorts: at an NH₂ bonded to one Al, with that group's own hydrogen; at an NH₂ bonded to one Al, with the proton brought to an NH₂ bonded to one Si; at an NH₂ bonded to one Al, with the proton brought to an NH bonded to two Si; at an NH₂ bonded to one Al, with the proton brought to an NH₂ bonded to one Al. A second learned potential made 161 further searches for saddles and relaxed 200 poses of the adsorbed gas. 6 of the lowest paths were then tried in DFT. Each saddle has a negative curvature in DFT, and was followed down on both sides. A lower path, or another reaction altogether, may exist. Any barrier between the gas and the path's start wasn't searched for in DFT.", "zero_point_terms": "They are harmonic, from the vibrations of 16 atoms at and around the reacting bonds, with all the others held. Each is for r²SCAN+rVV10's own states, and needn't suit a method whose value is between others. DFT's are from central differences of 0.03 Å, which soften the turning of an X–H, so that a free H₂'s or HF's reads up to about 200i cm⁻¹. "}, "known_errors": ["This sort of step missed our check against measurements. Against 4 measured apparent activation energies, of silanes with silica's OH and of water with Al–CH₃, with zero-point terms added, r²SCAN+rVV10 was off by 0.27 eV on average (31% of their mean size), and too low in 2. On the same structures the error was 0.26 eV (30%) in HSE06-D3(BJ), 0.28 eV (33%) in rev-vdW-DF2, 0.48 eV (56%) in RPBE. Of 5 differences over 0.3 eV between those cases, r²SCAN+rVV10 had the right sign in 3, and was off by 0.45 eV (55%) on average. One reference was measured in supercritical CO₂, and one is our slope through two measured rates. No barrier of a metal precursor, or on a nitride, was checked. As a rough test of energies, one molecule's ligand exchanges in r²SCAN+rVV10 released this share of a whole cycle's measured heat, which includes the film's condensation: 72% for Al₂O₃. These checks, and any counts of repeated searches, are from calculations in our DFT code, another code. On our DFT code's structures for 81 cases, VASP's barriers and energies differed from that code's by a mean 0.016 eV in r²SCAN+rVV10 (1.4% of their mean size), by 0.009 eV or less in HSE06-D3(BJ) and RPBE (under 1%), and by 0.031 eV in rev-vdW-DF2 (3%). In the 38 quickest of 64 cases that were repeated whole, r²SCAN+rVV10's values differed by a median 0.013 eV (1%). But three of those searches ended with another path or site, and had values up to fourfold, or 1.5 eV, apart.", "In 97 random steps of this kind, searched with one potential, a second search with twice the tries found a path more than 0.1 eV lower, or one with no barrier, in 16, where barriers averaged 0.9 eV. Three slower ones hadn't ended, and neither search can find a mechanism that wasn't among its routes.", "In our DFT code, a finer k-mesh moved barriers and reaction energies by under 0.01 eV on average (under 1%), and by 0.17 eV at most.", "Energies are electronic ones, extrapolated to no smearing, with no zero-point, thermal or entropy terms and no spin–orbit coupling. They hold for this slab and coverage, and the slab's size wasn't varied for this case."], "doubts": ["Some of these results are doubtful; see the notes after them."], "reacting_bonds": {"site_and_mechanism": "at an NH₂ bonded to one Al, with the proton brought to an NH₂ bonded to one Si (as the search began, since a pair that it drew together doesn't meet on the path)", "bonds_to_form": ["Si166–N162"], "bonds_to_break": ["N162–H165", "Si166–Cl172"], "pairs_that_the_search_drew_together": ["H165–Cl172", "H165–N142"]}, "outcome": "Three saddles were found on the path.", "values": [{"quantity": "barrier", "definition": "The energy of saddle 1 less that of the adsorbed complex. It's the path's largest rise from a minimum to a later saddle. The path itself starts 1.22 eV above the latter, and no barrier between those two was calculated.", "eV": null}, {"quantity": "saddle's energy from the gas", "definition": "The energy of saddle 1 less that of the reactants apart. It's negative where the saddle lies below the gas's level.", "eV": {"r²SCAN+rVV10": -0.33, "HSE06-D3(BJ)": -0.39, "rev-vdW-DF2": -0.28, "RPBE": 0.37, "r²SCAN+rVV10 on a finer k-mesh": -0.33}, "agreement": "The slab's 3 methods with dispersion agree on the sign, and span 0.11 eV, or 33% of r²SCAN+rVV10's value. RPBE, without dispersion, has the opposite sign to r²SCAN+rVV10.", "zero_point_term_to_add_eV": {"r²SCAN+rVV10": 0.02}}, {"quantity": "reverse barrier", "definition": "The energy of saddle 1 less that of the path's end. It's the largest such rise on the way back from the path's end.", "eV": {"r²SCAN+rVV10": 1.13, "HSE06-D3(BJ)": 1.23, "rev-vdW-DF2": 1.06, "RPBE": 0.52, "r²SCAN+rVV10 on a finer k-mesh": 1.13}, "agreement": "The slab's 3 methods with dispersion span 0.17 eV, or 15% of r²SCAN+rVV10's value.", "zero_point_term_to_add_eV": {"r²SCAN+rVV10": -0.03}}, {"quantity": "adsorption energy", "definition": "The energy of the adsorbed complex less that of the reactants apart. It's negative where the gas binds. In that state N162–Si166 formed already, though none of the step's bonds has parted. Only places near the reacting sites were searched.", "eV": {"r²SCAN+rVV10": -1.7, "HSE06-D3(BJ)": -1.88, "rev-vdW-DF2": -1.66, "RPBE": -0.41, "r²SCAN+rVV10 on a finer k-mesh": -1.7}, "agreement": "The slab's 3 methods with dispersion agree on the sign, and span 0.22 eV, or 13% of r²SCAN+rVV10's value. RPBE, without dispersion, has the same sign as r²SCAN+rVV10.", "zero_point_term_to_add_eV": {"r²SCAN+rVV10": 0.06}}, {"quantity": "reaction energy", "definition": "The energy of the products apart less that of the reactants apart. It's negative where the step releases energy. The surface after was relaxed from this path's end, and may not be in its lowest form.", "eV": {"r²SCAN+rVV10": -0.47, "HSE06-D3(BJ)": -0.61, "rev-vdW-DF2": -0.43, "RPBE": 0.1, "r²SCAN+rVV10 on a finer k-mesh": -0.47}, "agreement": "The slab's 3 methods with dispersion agree on the sign, and span 0.18 eV, or 38% of r²SCAN+rVV10's value. RPBE, without dispersion, has the opposite sign to r²SCAN+rVV10.", "zero_point_term_to_add_eV": {"r²SCAN+rVV10": -0.12}}, {"quantity": "reaction energy to the lowest product found", "definition": "The same equation's energy, to the lowest product of a separate search over sites and conformers, which a learned potential proposed and DFT relaxed. No path to that product was calculated. This case's series take this value. Its route or site, before it relaxed: at an NH₂ bonded to one Al, with that group's own hydrogen. In it N158 is bonded to H160, Si166 and Al157; Si166 is bonded to N158, N162, Cl172, Cl173 and Si168.", "eV": {"r²SCAN+rVV10": -0.88, "HSE06-D3(BJ)": -1.11, "rev-vdW-DF2": -0.87, "RPBE": 0.03, "r²SCAN+rVV10 on a finer k-mesh": -0.88}, "agreement": "The slab's 3 methods with dispersion agree on the sign, and span 0.24 eV, or 27% of r²SCAN+rVV10's value."}, {"quantity": "reaction energy before anything leaves", "definition": "The energy of the path's end less that of the reactants apart. At the path's end the acid is a salt, with its proton on N142, 3.2 Å from the halide.", "eV": {"r²SCAN+rVV10": -1.46, "HSE06-D3(BJ)": -1.63, "rev-vdW-DF2": -1.34, "RPBE": -0.15, "r²SCAN+rVV10 on a finer k-mesh": -1.46}, "agreement": "The slab's 3 methods with dispersion agree on the sign, and span 0.29 eV, or 20% of r²SCAN+rVV10's value. RPBE, without dispersion, has the same sign as r²SCAN+rVV10.", "zero_point_term_to_add_eV": {"r²SCAN+rVV10": 0.05}}, {"quantity": "desorption energy of what leaves", "definition": "The energy of the products apart less that of the path's end. It includes the surface's relaxation afterwards, and no barrier to it was searched for. At the path's end the acid is a salt, with its proton on N142, 3.2 Å from the halide.", "eV": {"HSE06-D3(BJ)": 1.01, "rev-vdW-DF2": 0.91, "RPBE": 0.25}, "zero_point_term_to_add_eV": {"r²SCAN+rVV10": -0.17}}], "rate_constants": {"about": "log₁₀ of rates in s⁻¹ over one saddle at one site, by harmonic transition-state theory. Each takes its method's energies, and r²SCAN+rVV10's quantum vibrations of the atoms that the zero-point terms cover, with those under 50 cm⁻¹ raised to that. The spread is that of the methods with dispersion. It isn't the whole error, since tunnelling, other paths, anharmonic motion and the other atoms' entropy are left out. None is given where a barrier is too low for the theory, or from a molecule that the method binds by under 3kT. They haven't been checked against measurements, and aren't rates of growth or etching.", "tables": [{"of": "From the gas over saddle 1. It's for a free site and an ideal gas at 1 Torr, and holds while adsorbed molecules mostly desorb again. None is given where they would mostly fill the site.", "rates": [{"celsius": 300, "log10_per_second": {"r²SCAN+rVV10": null, "HSE06-D3(BJ)": null, "rev-vdW-DF2": 1.5, "RPBE": -4.2}}, {"celsius": 400, "log10_per_second": {"r²SCAN+rVV10": 1.7, "HSE06-D3(BJ)": 2.2, "rev-vdW-DF2": 1.3, "RPBE": -3.5}, "spread_in_decades": 0.9}]}, {"of": "Backwards from the path's end over saddle 1. The molecule can desorb instead, so this doesn't rank gases by how readily they react.", "rates": [{"celsius": 100, "log10_per_second": {"r²SCAN+rVV10": -2.1, "HSE06-D3(BJ)": -3.6, "rev-vdW-DF2": -1.3, "RPBE": null}, "spread_in_decades": 2.3}, {"celsius": 200, "log10_per_second": {"r²SCAN+rVV10": 1.1, "HSE06-D3(BJ)": 0.0, "rev-vdW-DF2": 1.8, "RPBE": null}, "spread_in_decades": 1.8}, {"celsius": 300, "log10_per_second": {"r²SCAN+rVV10": 3.3, "HSE06-D3(BJ)": 2.4, "rev-vdW-DF2": 3.9, "RPBE": null}, "spread_in_decades": 1.5}, {"celsius": 400, "log10_per_second": {"r²SCAN+rVV10": 4.8, "HSE06-D3(BJ)": 4.0, "rev-vdW-DF2": 5.3, "RPBE": null}, "spread_in_decades": 1.3}]}]}, "notes": ["Where two minima follow each other on the path, the saddle between them wasn't located. They can differ in conformation or in bonding.", "HSE06-D3(BJ)'s exact exchange is on VASP's coarser grid (PRECFOCK = Fast). "], "states": {"about": "All of these are r²SCAN+rVV10's, unless a key names another method. An atom's number is its place in the cell, and a bonded neighbour is any atom within about 1.3 times the sum of the covalent radii, which at a saddle can be a mere contact. Energies count from the surface before the step, with any arriving gas far away. An imaginary wavenumber is from DFT's curvature along a direction that the optimiser's model gave, so its size is roughly a lower limit. Stiff vibrations are the harmonic ones above 1300 cm⁻¹, of the atoms around the reacting bonds alone. A slab's gap and edges are those of the whole thin slab at its k-points, surface states and underside included, so they aren't the material's own. Where a molecule has no bound empty level, its LUMO is a state of its box. The dipole is the whole cell's, and is positive where its positive end is on top. Bader's charges are from VASP's smooth valence density, in basins that critic2 found, and in tests lay up to 0.23 e from those of our DFT code (about 6% of Si's, and 10% of H's). Bader's charges are left out where their basins were doubtful, and on a slab with covalent bonds between like atoms, where their signs can mislead. Hirshfeld's are on another scale, and are usually several times smaller. ", "in_order": [{"state": "the surface before the step", "is": "a minimum", "lengths_Å": {"N162–H165": 1.01, "H165–N142": 3.93}, "stiff_vibrations_per_cm": [1536, 1577, 3467, 3492, 3575, 3578], "bonded_neighbours_Å": {"N142": "H163 1.01, H145 1.01, Si89 1.73", "N162": "H164 1.01, H165 1.01, Al157 1.85", "H165": "N162 1.01"}, "bader_charges_e": {"N142": -1.67, "N162": -1.59, "H165": 0.38}, "hirshfeld_charges_e": {"N142": -0.29, "N162": -0.38, "H165": 0.07}, "gap_eV": {"r²SCAN+rVV10": 3.64, "HSE06-D3(BJ)": 4.17}, "band_edges_from_the_vacuum_eV": {"r²SCAN+rVV10": {"highest_filled": -4.44, "lowest_empty": -0.8}, "HSE06-D3(BJ)": {"highest_filled": -5.02, "lowest_empty": -0.85}}, "dipole_e_Å": 0.59}, {"state": "the arriving gas", "is": "a molecule of Si₂Cl₆", "lengths_Å": {"Si166–Cl172": 2.03}, "bonded_neighbours_Å": {"Si166": "Cl173 2.03, Cl171 2.03, Cl172 2.03, Si168 2.33", "Cl172": "Si166 2.03"}, "hirshfeld_charges_e": {"Si166": 0.26, "Cl172": -0.09}, "homo_lumo_gap_eV": {"r²SCAN+rVV10": 6.09, "HSE06-D3(BJ)": 6.83}}, {"state": "the adsorbed complex", "is": "a minimum off the path, the lowest that was found with the gas whole, which may lie at another site", "energy_eV": -1.7, "lengths_Å": {"Si166–Cl172": 2.31, "Si166–N158": 1.91, "Si166–N162": 2.01}, "stiff_vibrations_per_cm": [1526, 1561, 3437, 3505, 3526, 3625], "bonded_neighbours_Å": {"N158": "H161 1.02, H160 1.02, Si166 1.91, Al157 1.93", "N162": "H164 1.02, H165 1.02, Al157 1.93, Si166 2.01", "Si166": "N158 1.91, N162 2.01, Cl173 2.19, Cl171 2.27, Cl172 2.31, Si168 2.38", "Cl172": "Si166 2.31"}, "bader_charges_e": {"N158": -1.7, "N162": -1.68, "Si166": 2.44, "Cl172": -0.76, "sum over the atoms from the gas": -0.13}, "hirshfeld_charges_e": {"N158": -0.26, "N162": -0.27, "Si166": 0.25, "Cl172": -0.19}, "gap_eV": {"r²SCAN+rVV10": 4.34, "HSE06-D3(BJ)": 5.04}, "dipole_e_Å": -1.44, "other_bonds_since_the_reactants": "N158–Si166 formed"}, {"state": "the path's start", "is": "a minimum", "energy_eV": -0.48, "lengths_Å": {"Si166–N162": 4.39, "N162–H165": 1.01, "Si166–Cl172": 2.03, "H165–Cl172": 3.7, "H165–N142": 2.61}}, {"state": "saddle 1", "is": "a saddle", "energy_eV": -0.33, "lengths_Å": {"Si166–N162": 2.97, "N162–H165": 1.01, "Si166–Cl172": 2.05, "H165–Cl172": 3.15, "H165–N142": 2.5}, "angles_deg": {"H165–N162–Si166": 98, "Cl172–Si166–N162": 78}, "stiff_vibrations_per_cm": [1521, 1560, 3454, 3509, 3540, 3611], "bonded_neighbours_Å": {"N142": "H163 1.01, H145 1.01, Si89 1.73", "N162": "H165 1.01, H164 1.02, Al157 1.88", "H165": "N162 1.01", "Si166": "Cl173 2.04, Cl171 2.05, Cl172 2.05, Si168 2.33", "Cl172": "Si166 2.05"}, "bader_charges_e": {"N142": -1.67, "N162": -1.56, "H165": 0.4, "Si166": 2.28, "Cl172": -0.74}, "hirshfeld_charges_e": {"N142": -0.28, "N162": -0.37, "H165": 0.06, "Si166": 0.28, "Cl172": -0.03}, "gap_eV": {"r²SCAN+rVV10": 2.99, "HSE06-D3(BJ)": 3.77}, "dipole_e_Å": 0.19}, {"state": "intermediate 1", "is": "a minimum", "energy_eV": -1.02, "lengths_Å": {"Si166–N162": 1.9, "N162–H165": 1.03, "Si166–Cl172": 2.19, "H165–Cl172": 2.64, "H165–N142": 2.02}}, {"state": "intermediate 2", "is": "a minimum", "energy_eV": -1.47, "lengths_Å": {"Si166–N162": 1.8, "N162–H165": 1.04, "Si166–Cl172": 2.34, "H165–Cl172": 2.64, "H165–N142": 1.84}}, {"state": "saddle 2", "is": "a saddle", "energy_eV": -1.2, "lengths_Å": {"Si166–N162": 1.74, "N162–H165": 1.41, "Si166–Cl172": 2.45, "H165–Cl172": 2.93, "H165–N142": 1.19}, "angles_deg": {"H165–N162–Si166": 119, "Cl172–Si166–N162": 87}, "imaginary_wavenumber_per_cm": 318, "stiff_vibrations_per_cm": [1497, 1600, 1639, 3286, 3443, 3508], "bonded_neighbours_Å": {"N142": "H145 1.02, H163 1.03, H165 1.19, Si89 1.79", "N162": "H164 1.02, Si166 1.74, Al157 1.91", "H165": "N142 1.19", "Si166": "N162 1.74, Cl171 2.08, Cl173 2.20, Cl172 2.45, Si168 2.35", "Cl172": "Si166 2.45"}, "bader_charges_e": {"N142": -1.61, "N162": -1.85, "H165": 0.52, "Si166": 2.36, "Cl172": -0.74}, "hirshfeld_charges_e": {"N142": -0.18, "N162": -0.32, "H165": 0.08, "Si166": 0.27, "Cl172": -0.21}, "gap_eV": {"r²SCAN+rVV10": 4.24, "HSE06-D3(BJ)": 4.96}, "dipole_e_Å": -1.11}, {"state": "intermediate 3", "is": "a minimum", "energy_eV": -1.21, "lengths_Å": {"Si166–N162": 1.73, "N162–H165": 1.57, "Si166–Cl172": 2.49, "H165–Cl172": 2.9, "H165–N142": 1.11}}, {"state": "saddle 3", "is": "a saddle", "energy_eV": -1.16, "lengths_Å": {"Si166–N162": 1.72, "N162–H165": 1.65, "Si166–Cl172": 2.82, "H165–Cl172": 2.81, "H165–N142": 1.08}, "angles_deg": {"H165–N162–Si166": 118, "Cl172–Si166–N162": 85}, "stiff_vibrations_per_cm": [1445, 1553, 1625, 2384, 3171, 3292, 3444], "bonded_neighbours_Å": {"N142": "H145 1.03, H163 1.03, H165 1.08, Si89 1.80", "N162": "H164 1.02, Si166 1.72, Al157 1.90", "H165": "N142 1.08", "Si166": "N162 1.72, Cl171 2.07, Cl173 2.13, Si168 2.35", "Cl172": "none"}, "bader_charges_e": {"N142": -1.64, "N162": -1.89, "H165": 0.55, "Si166": 2.29, "Cl172": -0.75}, "hirshfeld_charges_e": {"N142": -0.17, "N162": -0.35, "H165": 0.08, "Si166": 0.28, "Cl172": -0.29}, "gap_eV": {"r²SCAN+rVV10": 4.23, "HSE06-D3(BJ)": 4.93}, "dipole_e_Å": -1.08}, {"state": "the path's end", "is": "a minimum", "energy_eV": -1.46, "lengths_Å": {"Si166–N162": 1.7, "N162–H165": 1.78, "Si166–Cl172": 3.94, "H165–Cl172": 3.16, "H165–N142": 1.05}, "stiff_vibrations_per_cm": [1426, 1578, 1613, 2746, 2934, 3140, 3436], "bonded_neighbours_Å": {"N142": "H163 1.03, H165 1.05, H145 1.06, Si89 1.80", "N162": "H164 1.02, Si166 1.70, Al157 1.91", "H165": "N142 1.05", "Si166": "N162 1.70, Cl171 2.06, Cl173 2.07, Si168 2.36", "Cl172": "none"}, "bader_charges_e": {"N142": -1.65, "N162": -1.91, "H165": 0.51, "Si166": 2.34, "Cl172": -0.77}, "hirshfeld_charges_e": {"N142": -0.17, "N162": -0.35, "H165": 0.09, "Si166": 0.3, "Cl172": -0.36}, "gap_eV": {"r²SCAN+rVV10": 4.02, "HSE06-D3(BJ)": 4.76}, "dipole_e_Å": -0.59}, {"state": "the surface after the step", "is": "a minimum", "lengths_Å": {"Si166–N162": 1.66}, "stiff_vibrations_per_cm": [1501, 3312, 3530, 3643], "bonded_neighbours_Å": {"N142": "H163 1.01, H145 1.01, Si89 1.73", "N162": "H164 1.03, Si166 1.66, Al157 1.87", "Si166": "N162 1.66, Cl173 2.05, Cl171 2.10, Si168 2.33"}, "hirshfeld_charges_e": {"N142": -0.27, "N162": -0.39, "Si166": 0.28}, "gap_eV": {"r²SCAN+rVV10": 3.75, "HSE06-D3(BJ)": 4.49}, "band_edges_from_the_vacuum_eV": {"r²SCAN+rVV10": {"highest_filled": -5.26, "lowest_empty": -1.51}, "HSE06-D3(BJ)": {"highest_filled": -5.85, "lowest_empty": -1.36}}, "dipole_e_Å": -0.09}, {"state": "the leaving gas", "is": "a molecule of HCl", "lengths_Å": {"H165–Cl172": 1.28}, "stiff_vibrations_per_cm": [2971], "bonded_neighbours_Å": {"H165": "Cl172 1.28", "Cl172": "H165 1.28"}, "bader_charges_e": {"H165": 0.28, "Cl172": -0.28}, "hirshfeld_charges_e": {"H165": 0.11, "Cl172": -0.11}, "homo_lumo_gap_eV": {"r²SCAN+rVV10": 7.8, "HSE06-D3(BJ)": 8.31}}]}, "structures": {"about": "Positions in Å of the reacting groups and the atoms that hold them, with the vacuum along +z. The slab is periodic in its plane, so two bonded atoms may be printed a cell apart. The minima and saddles are r²SCAN+rVV10's.", "the path's start": "Si89 10.51 0.23 12.99; N142 10.88 1.24 14.35; H145 10.49 0.84 15.20; Al157 11.02 -2.25 14.63; N162 10.97 -1.15 16.13; H163 11.86 1.46 14.48; H164 10.94 -1.66 17.00; H165 11.60 -0.38 16.27; Si166 7.79 0.88 18.37; Cl167 4.57 0.90 19.92; Si168 5.90 2.10 18.95; Cl169 6.44 3.64 20.17; Cl170 5.05 2.85 17.26; Cl171 7.18 -0.77 17.34; Cl172 8.97 2.05 17.21; Cl173 8.82 0.29 20.02", "saddle 1": "Si89 10.50 0.23 13.00; N142 10.88 1.23 14.35; H145 10.38 1.00 15.20; Al157 10.98 -2.26 14.62; N162 11.04 -1.23 16.19; H163 11.85 1.48 14.53; H164 11.51 -1.79 16.90; H165 11.52 -0.34 16.19; Si166 9.23 -0.67 18.49; Cl167 7.96 -1.74 21.68; Si168 7.81 -0.25 20.29; Cl169 8.28 1.52 21.17; Cl170 5.88 -0.16 19.63; Cl171 8.58 -2.51 17.85; Cl172 8.83 0.91 17.25; Cl173 11.10 -0.65 19.31", "saddle 2": "Si89 10.46 0.20 12.94; N142 10.99 1.03 14.44; H145 10.33 1.69 14.84; Al157 10.98 -2.29 14.60; N162 11.22 -1.02 16.02; H163 11.89 1.49 14.30; H164 12.21 -1.09 16.23; H165 11.08 0.16 15.26; Si166 10.55 -1.09 17.62; Cl167 12.08 1.05 20.23; Si168 10.55 0.89 18.89; Cl169 10.85 2.46 17.57; Cl170 8.83 1.23 19.93; Cl171 9.33 -2.70 18.15; Cl172 8.54 -0.03 16.71; Cl173 12.37 -1.95 18.50", "saddle 3": "Si89 10.47 0.19 12.93; N142 11.06 1.05 14.41; H145 10.36 1.60 14.92; Al157 10.99 -2.28 14.62; N162 11.29 -1.09 16.06; H163 11.92 1.57 14.19; H164 12.27 -1.24 16.30; H165 11.26 0.28 15.14; Si166 10.61 -1.02 17.64; Cl167 12.51 0.67 20.21; Si168 11.06 0.98 18.79; Cl169 11.97 2.30 17.47; Cl170 9.54 1.89 19.79; Cl171 8.80 -1.98 17.89; Cl172 8.94 0.99 16.57; Cl173 11.88 -2.38 18.68", "the path's end": "Si89 10.47 0.19 12.93; N142 11.09 1.06 14.38; H145 10.46 1.77 14.85; Al157 10.98 -2.32 14.60; N162 11.10 -1.15 16.10; H163 12.00 1.49 14.15; H164 12.08 -1.09 16.38; H165 11.19 0.34 15.14; Si166 10.24 -0.93 17.55; Cl167 12.48 -0.10 20.18; Si168 11.29 0.79 18.77; Cl169 12.59 1.77 17.51; Cl170 10.06 2.08 19.71; Cl171 8.24 -0.61 17.21; Cl172 9.30 2.64 16.19; Cl173 10.27 -2.61 18.76"}, "notes_on_the_results": {"doubts": ["The path's start lies 1.22 eV above the adsorbed complex. No path up to it was converged, so a higher saddle may lie there. Or a much easier way may start from that complex."]}, "run_times": ["search for the lowest product with the learned potential PET-MAD and D3(BJ), 4 runs (170 to 173 atoms): 489 to 1,123 s each on 16 vCPUs (AMD EPYC, Intel Xeon).", "first guesses at the step's saddles with the learned potential PET-MAD and D3(BJ), 4 runs (170 to 173 atoms): 481 to 1,214 s each on 16 vCPUs (AMD EPYC, Intel Xeon).", "relaxations with a learned potential, and not DFT, 5 runs (165 to 173 atoms): 36 to 61 s each on one shared H100.", "checks of the proposed structures with the learned potential PET-MAD and D3(BJ), 5 runs (170 to 173 atoms): 39 to 482 s each on 8 vCPUs (AMD EPYC, Intel Xeon).", "r²SCAN+rVV10 relaxation in VASP, with the learned potential PET-MAD choosing the steps (159 atoms): 1,488 s on 16 vCPUs (AMD EPYC).", "r²SCAN+rVV10 single point in VASP, after a rough start in RPBE, 41 runs (159 to 173 atoms): 253 to 1,112 s each on 32 vCPUs (AMD EPYC, Intel Xeon).", "r²SCAN+rVV10 relaxation of a molecule in VASP, with the learned potential PET-MAD choosing the steps, 4 runs (2 to 13 atoms): 71 to 1,055 s each on 8 vCPUs (AMD EPYC).", "r²SCAN+rVV10 single point of a molecule in VASP, after a rough start in RPBE, 6 runs (2 to 13 atoms): 40 to 175 s each on 8 vCPUs (AMD EPYC, Intel Xeon).", "r²SCAN+rVV10 relaxation in VASP, with the learned potential PET-MAD choosing the steps, 24 runs (165 to 173 atoms): 333 to 1,587 s each on 32 vCPUs (AMD EPYC, Intel Xeon).", "search for the step's paths with the learned potential PET-MAD and D3(BJ) (173 atoms): 14,968 s on 16 vCPUs (AMD EPYC).", "searches for saddles and their ends with a learned potential, and not DFT, 3 runs (173 atoms): 32 to 508 s each on one shared H100.", "turning groups about their bonds, with no energies: 3 s on 4 vCPUs (AMD EPYC).", "r²SCAN+rVV10 search for saddles and their ends in VASP, with the learned potential PET-MAD choosing the steps, 2 runs (173 atoms): 11,834 to 13,367 s each on 32 vCPUs (Intel Xeon).", "rev-vdW-DF2 single point in VASP, after a rough start in RPBE, 8 runs (165 to 173 atoms): 259 to 387 s each on 16 vCPUs (AMD EPYC, Intel Xeon).", "RPBE single point in VASP, after a rough start in RPBE, 8 runs (165 to 173 atoms): 200 to 325 s each on 16 vCPUs (AMD EPYC, Intel Xeon).", "HSE06-D3(BJ) single point in VASP, after a rough start in RPBE, 8 runs (165 to 173 atoms): 703 to 2,532 s each on 32 vCPUs (AMD EPYC, Intel Xeon).", "rev-vdW-DF2 single point of a molecule in VASP, after a rough start in RPBE, 2 runs (2 to 8 atoms): 42 to 82 s each on 8 vCPUs (AMD EPYC).", "RPBE single point of a molecule in VASP, after a rough start in RPBE, 2 runs (2 to 8 atoms): 21 to 45 s each on 8 vCPUs (AMD EPYC).", "HSE06-D3(BJ) single point of a molecule in VASP, after a rough start in RPBE, 2 runs (2 to 8 atoms): 36 to 70 s each on 8 vCPUs (AMD EPYC).", "r²SCAN+rVV10 force constants by finite differences in VASP, 7 runs (165 to 173 atoms): 4,663 to 10,698 s each on 32 vCPUs (AMD EPYC, Intel Xeon).", "r²SCAN+rVV10 force constants by finite differences in VASP, 2 runs (2 to 8 atoms): 382 to 2,089 s each on 8 vCPUs (AMD EPYC)."]}